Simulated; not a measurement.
{"formula": "BaMn2(PO4)2", "space_group": "R-3", "property": "orbital make-up of the electronic states", "method": {"name": "r²SCAN+U (U = 1.7 eV on Mn), with Löwdin's projections of the states", "program": "our DFT code", "known_error": "In our tests on eleven compounds of Cr to Ni, VASP's U, which acts on other orbitals than our DFT code's, gave the d states 1 to 9 points more of the valence edge, in one made the lowest empty state another band's, and moved the d states' centre up by up to 0.4 eV and the anion's p down by up to 0.6 in the five where those were compared, while another choice of orbitals often changes a share by 10 to 60% of itself."}, "notes": ["Our DFT code projects the states on free atoms' orbitals, made orthogonal by Löwdin's method, and our own script averages over energy, so counts and shares are approximate.", "A shell's centre is the mean energy of the middle 80% of its filled states, over all its element's atoms, and its marks are the means around their 10% and 90% points. Its count includes its share of the bonds, so a formally empty shell has one too.", "What a shell has below the lowest energy that is counted, as in the 2s bands of N, O and F, is left out, so its count can be short.", "Energies are from the valence-band top, and states are counted down to −12 eV, or −17 for Ba 5p. A shell may have gaps between its marks, so its centre is a mean and needn't be a level. Weight in a distant band can pull a mark far out, and the centre too.", "The U lowers the filled states of the shell that it acts on and raises the empty ones, so these figures depend on its size.", "The shares of the highest filled and the lowest empty state are means over any states that are degenerate with them. Those within 0.3 eV can differ, since a flatter band nearby can outweigh that state.", "The empty d shell of Ba is projected on for the shares, and not for the counts.", "The d shell of Ba is wide enough to take in part of the neighbours' states, so its weight in the filled states can be too high.", "These states are calculated without spin–orbit coupling, which would split Ba 5p.", "The remaining notes are on the crystal's structure and ground state.", "In our tests on oxides of divalent Mn or Ni, the gap in r²SCAN with a U was mostly too narrow, by up to 1.8 eV.", "r²SCAN+U can choose the wrong magnetic order, or give one to a crystal that really has none."], "caution": "Some of these results are doubtful; see the notes after them.", "structure": {"cell": {"a": 4.981, "c": 22.998}, "sites": [["Ba", "3a", 0, 0, 0], ["Mn", "6c", 0, 0, 0.1739], ["P", "6c", 0, 0, 0.4222], ["O", "6c", 0, 0, 0.3565], ["O", "18f", 0.0207, 0.3045, 0.555]], "relaxed_in": "r²SCAN+U (U = 1.7 eV on Mn)", "starting_structure": "a calculated one, made by putting other elements into a structure from the Materials Project or the Crystallography Open Database and relaxing it with the learned potential PET-OMat"}, "values": {"filled_shells": {"Ba 5p": {"electrons_per_atom": 6.0, "centre_eV": -11.06, "lower_mark_eV": -11.2, "upper_mark_eV": -10.5}, "Mn 3d": {"electrons_per_atom": 5.2, "centre_eV": -2.18, "lower_mark_eV": -5.0, "upper_mark_eV": -0.2}, "P 3p": {"electrons_per_atom": 1.1, "centre_eV": -5.82, "lower_mark_eV": -7.0, "upper_mark_eV": -2.9}, "O 2p": {"electrons_per_atom": 5.1, "centre_eV": -3.62, "lower_mark_eV": -7.1, "upper_mark_eV": -1.1}}, "shares_within_0.3_eV_of_the_valence_band_top_percent": {"Mn 3d": 50, "O 2p": 45, "P 3p": 1, "the rest": 4}, "shares_within_0.3_eV_of_the_conduction_band_bottom_percent": {"Mn 3d": 12, "O 2p": 5, "Ba 5d": 1, "the rest": 82}, "shares_of_the_highest_filled_state_percent": {"Mn 3d": 48, "O 2p": 47, "the rest": 4}, "shares_of_the_lowest_empty_state_percent": {"O 2p": 3, "Mn 3d": 2, "Ba 5d": 1, "the rest": 94}}, "ground_state": {"method": "r²SCAN+U", "program": "our DFT code", "energy_above_hull_meV_per_atom": 0, "magnetic_order": "antiferromagnetic"}, "notes_on_the_results": {"notes": ["The highest energy at which Ba 5p holds most of the states is −10.90 eV, and the next band begins 1.70 eV above that.", "The rest of the states lies in shells that aren't named, such as most elements' outer s, or in no orbital, as between the atoms. At the conduction-band bottom it is so large that the named shells are a poor description. Most metals' empty p shells aren't projected on, so their neighbours' counts and shares take in part of that weight."]}, "run_times": {"this_property": ["Our DFT code, r²SCAN+U single point with density of states, 2 runs (13 atoms, 6×6×6 k-mesh, 13×13×13 k-mesh for the density of states, spin-polarised): 84 to 87 s each on 16 vCPUs (AMD EPYC).", "Of these, the runs added for the analysis of the shells (methods run: r²SCAN+U) used 23 vCPU-minutes.", "Of these, the runs added for the analysis of the band edges (methods run: r²SCAN+U) used 22 vCPU-minutes.", "A calculation may also rest on runs that weren't added for it."]}}